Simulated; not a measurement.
{"formula": "Fe10O11F9", "space_group": "Pm", "property": "Bader charges", "method": {"name": "r²SCAN+U (U = 2.5 eV on Fe), with Bader's analysis of the density", "program": "our DFT code", "known_error": "In our tests on over 100 crystals, our DFT code's and VASP's mean charges of an element differed by 0.01 e in the median, and by about 0.3 e at most, in perchlorates, where our DFT code's match a calculation with all the electrons."}, "notes": ["Sites are numbered by element in the order of the structure's list, and are given only where an element's atoms differ by 0.05 e or more.", "A Bader charge is not an oxidation state: in a salt it's usually smaller, and in an alloy it also counts how the atoms share the space.", "Our own script averages the atoms' charges, and gives any maximum of the density on a bond between two like atoms of a non-metal or metalloid to those atoms.", "The remaining notes are on the crystal's structure and ground state.", "In our tests on oxides, the gap in r²SCAN with a U missed measured ones by 0.5 eV on average, and was about as often too wide as too narrow.", "r²SCAN+U can choose the wrong magnetic order, or give one to a crystal that really has none."], "caution": "The crystal's structure or ground state is in some doubt; see the notes after the results.", "values": {"mean_charges_e": {"Fe": 1.99, "O": -1.17, "F": -0.79}, "charges_of_unlike_sites_e": {"O1": -1.19, "O2": -1.19, "O3": -1.2, "O4": -1.12, "O5": -1.19, "O6": -1.12}, "mean_basin_volumes_Å3": {"Fe": 7.6, "O": 12.9, "F": 12.3}}, "structure": {"cell": {"a": 4.651, "b": 15.074, "c": 4.684, "beta": 92.37}, "sites": [["Fe", "1a", 0, 0, 0], ["Fe", "1b", 0.4528, 0.5, 0.4897], ["Fe", "2c", 0.4142, 0.1022, 0.5062], ["Fe", "2c", 0.4113, 0.3081, 0.5136], ["Fe", "2c", 0.9514, 0.3964, 0.9842], ["Fe", "2c", 1.0004, 0.1995, 0.0018], ["O", "1a", 0.2644, 0, 0.3104], ["O", "2c", 0.1441, 0.302, 0.8062], ["O", "2c", 0.1566, 0.1004, 0.8069], ["O", "2c", 0.2495, 0.4083, 0.2996], ["O", "2c", 0.2632, 0.204, 0.3128], ["O", "2c", 0.6421, 0.4072, 0.6842], ["F", "1a", 0.6586, 0, 0.7065], ["F", "1b", 0.1429, 0.5, 0.7999], ["F", "1b", 0.7532, 0.5, 0.1791], ["F", "2c", 0.655, 0.202, 0.7091], ["F", "2c", 0.7516, 0.3006, 0.1968], ["F", "2c", 0.7611, 0.1009, 0.2018]], "relaxed_in": "r²SCAN+U (U = 2.5 eV on Fe)", "starting_structure": "a calculated one from the Materials Project"}, "ground_state": {"method": "r²SCAN+U", "program": "our DFT code", "energy_above_hull_meV_per_atom": 34, "magnetic_order": "ferrimagnetic", "kind_of_order_is_decided_in_this_method": false}, "notes_on_the_results": {"notes": ["The remaining notes are on the crystal's structure and ground state.", "The magnetic order is undecided, since the lowest states are too close to rank with confidence.", "The gap depends on the order: in r²SCAN+U and on the same k-points, another state, with opposed spins and no net moment, has a gap that is 0.18 eV wider."]}, "run_times": {"this_property": ["Our DFT code, r²SCAN+U single point with Bader charges (30 atoms, 120 k-points, spin-polarised): 4.6 min on 16 vCPUs (Intel Xeon)."]}}